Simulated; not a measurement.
{"formula": "YIrSi", "space_group": "P4/nmm", "property": "plasma frequency and Fermi velocity", "method": {"name": "r²SCAN", "program": "The DFT code and BoltzTraP2 26.3.1", "known_error": "In our tests on 28 metals, its plasma frequencies missed the measured ones by 13% in the median and were mostly too high, most of all in the magnets Fe and FeSn, at 1.7 and 2.6 times the measured."}, "notes": ["BoltzTraP2 interpolated the bands from 180 irreducible k-points. The sums over the Fermi surface are at 300 K, without spin–orbit coupling. The plasma frequency is Drude's, unscreened. All electrons are taken to have one mean free path λ, which isn't calculated. Correlations that make electrons heavier are left out.", "These are the figures of the magnetic order that is given, and can change much with that order."], "caution": "The crystal's structure or ground state is in some doubt; see the notes after the results.", "values": {"plasma_frequency_eV": 3.08, "rms_fermi_velocity_1e5_m_per_s": 4.31, "resistivity_times_mean_free_path_1e-16_ohm_m2": 23.4, "lowest_plasma_frequency_eV": 2.88, "highest_plasma_frequency_eV": 3.17, "resistivity_times_mean_free_path_along_best_axis_1e-16_ohm_m2": 21.4, "resistivity_times_mean_free_path_along_worst_axis_1e-16_ohm_m2": 28.7, "spin_polarisation_of_current_percent": 39}, "structure": {"origin_choice": 2, "cell": {"a": 4.054, "c": 6.914}, "sites": [["Y", "2c", 0.25, 0.25, 0.3288], ["Ir", "2a", 0.75, 0.25, 0], ["Si", "2c", 0.25, 0.25, 0.801]], "relaxed_in": "r²SCAN", "starting_structure": "a calculated one from the Alexandria database"}, "ground_state": {"method": "r²SCAN", "program": "dft", "energy_above_hull_meV_per_atom": 68, "magnetic_order": "ferromagnetic", "kind_of_order_is_decided_in_this_method": false}, "notes_on_the_results": {"notes": ["The plasma frequency is 3.17 eV in the ab plane and 2.88 along c, with a root mean square of 3.08.", "The resistivity times λ is 21.4 × 10⁻¹⁶ Ω m² in the ab plane and 28.7 along c, with a harmonic mean of 23.4.", "The mean plasma frequency is 2.56 eV for the majority spin and 1.71 eV for the minority spin, which add in squares. In these sums the two spins have 0.22 and 0.15 states per eV and atom, with root-mean-square velocities of 4.66 and 3.74 × 10⁵ m/s. With one relaxation time, the current's spin polarisation is 39%, in favour of the majority spin.", "The remaining notes are on the crystal's structure and ground state.", "The crystal lies 68 meV per atom above another structure of this formula, one from the Materials Project in space group Pnma.", "The magnetic order is undecided, since a rougher run with opposed spins, which are slight within the atomic spheres, ended near or below parallel spins and wasn't followed up. DFT often gives a metal weak moments that the real one lacks, so this one's may not be real."]}, "run_times": {"this_property": ["r²SCAN single point with band energies (6 atoms, 720 k-points, bands at 75 k-points, spin-polarised): 32 s on 4 vCPUs (Intel Xeon).", "r²SCAN single point with band energies, 2 runs (6 atoms, 720 k-points, spin-polarised): 9 s (bands at 180 k-points) and 13 s (bands at 320 k-points) on 16 vCPUs (Intel Xeon).", "BoltzTraP2, band interpolation and Boltzmann transport, 2 runs (6 atoms, 8 bands): 7 s (180 irreducible k-points) and 8 s (75 irreducible k-points) on 4 vCPUs (Intel Xeon).", "Together these used 9.0 vCPU-minutes."]}}